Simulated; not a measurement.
{"formula": "LiEuO2", "space_group": "Pnma", "property": "electric field gradients and quadrupole couplings", "method": {"name": "r²SCAN", "program": "dft", "known_error": "In our tests on 74 crystals, none a known magnet or with a U, 83 quadrupole couplings lay typically 10% from the measured ones, but small ones can be far off, and in four salts with nearly degenerate d orbitals Fe's Mössbauer splittings were mostly 1.6 to 3 times too large."}, "notes": ["The gradients are for atoms at rest. Vzz is the tensor's principal value of largest size. A coupling is the size of eQVzz/h, for the isotope's tabulated quadrupole moment Q (Stone, IAEA, INDC(NDS)-0833, 2021). A site's number counts its element's sites in the structure's order.", "Spin–orbit coupling is left out, which can move the gradients at and beside Eu. In our tests it moved some heavy elements' by next to nothing, and Bi's in Bi₂Se₃ by over half.", "The gradients are those of the magnetic state, whose order, uneven filling of the orbitals or slight distortion can give a site a gradient or an asymmetry that the structure's symmetry forbids. Where it makes a site's atoms differ, the largest is given. An NQR line leaves out the hyperfine field of that order, which would split it.", "The remaining notes are on the crystal's structure and ground state.", "A real form can lie above another if it is made at high pressure or temperature. DFT can also misrank two forms, as r²SCAN puts rutile above anatase, and hcp Co above bcc.", "r²SCAN puts Eu's filled 4f levels too high, which narrows the gap of a compound of divalent Eu or closes it, and its volume can be 5% too small. It also binds trivalent Eu too weakly, by about 0.6 eV for each Eu atom beyond its usual error, in our test against measurement.", "Beside the open 4f shell of trivalent Ce, Eu or Yb, the gap in r²SCAN usually opens at the 4f levels, and was 4 to 8 times too narrow in our tests on five oxides.", "r²SCAN can choose the wrong magnetic order, or give one to a crystal that really has none."], "caution": "Some of these results are doubtful; see the notes after them.", "structure": {"cell": {"a": 11.36, "b": 3.462, "c": 5.342}, "sites": [["Li", "4c", 0.0643, 0.25, 0.097], ["Eu", "4c", 0.3598, 0.25, 0.0466], ["O", "4c", 0.0289, 0.25, 0.7479], ["O", "4c", 0.1996, 0.25, 0.3045]], "relaxed_in": "r²SCAN", "starting_structure": "a calculated one from the Materials Project"}, "values": {"sites": {"Li": {"Vzz_1e21_V_per_m2": -0.28, "asymmetry": 0.09, "Vzz_axis": "at 22° to its shortest bond (to O)", "isotope": "7Li", "quadrupole_coupling_size_MHz": 0.268, "highest_NQR_line_MHz": 0.134}, "Eu": {"Vzz_1e21_V_per_m2": null}, "O1": {"Vzz_1e21_V_per_m2": 1.28, "asymmetry": 0.82, "isotope": "17O", "quadrupole_coupling_size_MHz": 0.789, "highest_NQR_line_MHz": 0.215}, "O2": {"Vzz_1e21_V_per_m2": 0.27, "asymmetry": 0.4, "isotope": "17O", "quadrupole_coupling_size_MHz": 0.164, "highest_NQR_line_MHz": 0.048}}}, "ground_state": {"method": "r²SCAN", "program": "dft", "energy_above_hull_meV_per_atom": 15, "magnetic_order": "ferromagnetic"}, "notes_on_the_results": {"notes": ["In 10²¹ V/m², Vzz comes out as +9.12 (asymmetry 0.25) at Eu. That isn't given as a value, since the f shell isn't half full, and this calculation can't be relied on for which of its orbitals are filled.", "Among the atoms of Li, Vzz lies along 2 different directions.", "Where the asymmetry is near 1, Vzz's sign and axis say little.", "The remaining notes are on the crystal's structure and ground state.", "Another structure of this formula, one built by analogy in space group P2_1/c, lies 8 meV per atom below the crystal.", "Its Eu has a moment of about 6 μB, which marks it as trivalent, or nearly so. The real trivalent ion has no moment in its ground state, since its orbital moment, which is left out here, cancels its spin. r²SCAN also puts its one empty majority-spin 4f level at or just above the Fermi level, which closes any real gap or makes it far too narrow."]}, "run_times": {"this_property": ["r²SCAN single point with electric field gradients (16 atoms, 192 k-points, spin-polarised): 46 s on 16 vCPUs (AMD EPYC)."]}}